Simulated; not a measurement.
{"formula": "LaTaO4", "space_group": "Cmc2_1", "property": "quasiparticle band gap", "method": {"name": "G₀W₀ from r²SCAN with the DFT code's correction for the incomplete basis and the self-energy's off-diagonal terms, without phonons or spin–orbit coupling, but for the values that name the coupling", "program": "The DFT code, with the basis correction and the off-diagonal terms from", "known_error": "In our tests on 3 compounds of La or Th, G₀W₀ from r²SCAN with the basis correction and the off-diagonal terms missed 3 measured band gaps by 0.4 eV on average (by 7% in the median) and by 0.6 at worst, and was always too wide. Spin–orbit coupling was included in those tests."}, "notes": ["For the gap with spin–orbit coupling, each band edge is moved as the coupling moves it in r²SCAN.", "Excitons absorb light below this gap: by some tens of meV in a covalent semiconductor, by up to several tenths of an eV in an oxide, and by 1 to 4 eV where molecular ions or separate groups, such as NO₂⁻ or VO₄³⁻, hold them.", "Coordinates of k are in the reciprocal axes of the conventional cell."], "structure": {"cell": {"a": 3.952, "b": 14.714, "c": 5.648}, "sites": [["La", "4a", 0, 0.1712, 0], ["Ta", "4a", 0, 0.4149, 0.047], ["O", "4a", 0, 0.0865, 0.5798], ["O", "4a", 0, 0.301, 0.2534], ["O", "4a", 0, 0.3368, 0.78], ["O", "4a", 0, 0.4693, 0.3898]], "relaxed_in": "r²SCAN", "starting_structure": "a measured one from the Crystallography Open Database"}, "values": {"band_gap_eV": 5.23, "gap_type": "indirect", "valence_top_at": "near k = (0.44, 0, 0)", "conduction_bottom_at": "Γ", "least_direct_gap_eV": 5.4, "least_direct_gap_at": "Γ", "numerical_error_eV": 0.26, "quasiparticle_weight_at_valence_top": 0.76, "quasiparticle_weight_at_conduction_bottom": 0.81, "gap_between_the_same_states_in_r²SCAN_eV": 3.88, "gap_between_the_same_states_with_bare_exchange_eV": 14.3, "band_gap_with_spin_orbit_eV": 5.18, "least_direct_gap_with_spin_orbit_eV": 5.34}, "ground_state": {"method": "r²SCAN", "program": "dft", "energy_above_hull_meV_per_atom": 0, "band_gap_eV": 3.88, "band_gap_with_spin_orbit_eV": 3.83, "magnetic_order": "none"}, "notes_on_the_results": {"notes": ["On 48 k-points, with the screening and the empty bands cut off at 100 eV, G₀W₀'s gap is an unconverged 5.12 eV between the two states that form the edges with the basis correction, but before the bands mix. Extrapolating the mesh, from 32 and 48 points, changes that by −0.01 eV. The DFT code's own correction for the incomplete basis, taken from two further runs on that finer mesh, one without it and one with it and with the program's own choice of bands and screening cutoff, changes it by +0.21 eV. The self-energy's off-diagonal terms, which let the bands mix, are from one more run on that mesh, with more bands, and change the gap by −0.08 eV. An edge lies between the mesh's points, where the correction is interpolated. The numerical error is about ±0.26 eV, mostly from the basis. The basis's share of that error isn't measured for this crystal, but is taken as 40% of the correction, and at least 0.25 eV. That of the mixing is taken as 1% of the gap.", "r²SCAN can mix the empty f levels of La with the d levels, which the off-diagonal terms can undo.", "The weights Z, the gaps between the same states and any remark on the bands' order are for the states before they mix.", "The compact f levels of La converge very slowly with the basis in GW, so where they form a band edge, the gap rests on the DFT code's correction for that basis, and may be off by a few tenths of an eV.", "The quasiparticle equation is linearised, but for the off-diagonal terms' effect, which is the difference between its roots with and without them. The weights Z are from the runs without the basis correction.", "The DFT code gives the quasiparticle levels and their correction for the basis, and our own scripts extrapolate them in k-points and interpolate them onto a denser mesh of k-points."]}, "run_times": {"this_property": ["G₀W₀@r²SCAN quasiparticle energies with their ground state (12 atoms, 32 k-points, 421 bands, 100 eV screening cutoff): 7.6 min on 4 vCPUs (AMD EPYC).", "G₀W₀@r²SCAN quasiparticle energies with their ground state (12 atoms, 48 k-points, 421 bands, 100 eV screening cutoff): 12 min on 16 vCPUs (AMD EPYC).", "r²SCAN single point with band energies, 2 runs (12 atoms, 48 k-points): 5 s (bands at 3 k-points) and 7 s (bands at 17 k-points) on 4 vCPUs (AMD EPYC).", "G₀W₀@r²SCAN quasiparticle energies without the basis correction, with their ground state (12 atoms, 48 k-points, 421 bands, 100 eV screening cutoff): 87 s on 4 vCPUs (Intel Xeon).", "G₀W₀@r²SCAN quasiparticle energies with the basis correction, with their ground state (12 atoms, 48 k-points, 312 bands, 100 eV screening cutoff): 96 s on 4 vCPUs (Intel Xeon).", "G₀W₀@r²SCAN quasiparticle energies with the basis correction and off-diagonal terms, with their ground state (12 atoms, 48 k-points, 382 bands, 100 eV screening cutoff): 8.5 min on 4 vCPUs (Intel Xeon).", "r²SCAN+SOC single point with band energies (12 atoms, 48 k-points, with a search for the band edges): 2.9 min on 16 vCPUs (Intel Xeon).", "Together these used 5.2 vCPU-hours."]}}